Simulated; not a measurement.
{"formula": "LaSbOSe2", "space_group": "P4/nmm", "property": "Bader charges", "method": {"name": "r²SCAN+rVV10, with Bader's analysis of the density", "program": "our DFT code", "known_error": "In our tests on over 100 crystals, our DFT code's and VASP's mean charges of an element differed by 0.01 e in the median, and by about 0.3 e at most, in perchlorates, where our DFT code's match a calculation with all the electrons."}, "notes": ["Sites are numbered by element in the order of the structure's list, and are given only where an element's atoms differ by 0.05 e or more.", "A Bader charge is not an oxidation state: in a salt it's usually smaller, and in an alloy it also counts how the atoms share the space.", "Our own script averages the atoms' charges, and gives any maximum of the density on a bond between two like atoms of a non-metal or metalloid to those atoms.", "Electrons between the atoms, as in an electride, count as an atom's unless the density has a maximum there.", "The values leave out spin–orbit coupling.", "The remaining notes are on the crystal's structure and ground state.", "The ground state's two gaps alone don't show whether spin–orbit coupling has inverted the bands."], "caution": "The crystal's structure or ground state is in some doubt; see the notes after the results.", "structure": {"origin_choice": 2, "cell": {"a": 4.074, "c": 14.41}, "sites": [["La", "2c", 0.25, 0.25, 0.0857], ["Sb", "2c", 0.25, 0.25, 0.632], ["O", "2a", 0.75, 0.25, 0], ["Se", "2c", 0.25, 0.25, 0.3903], ["Se", "2c", 0.25, 0.25, 0.8077]], "relaxed_in": "r²SCAN+rVV10", "starting_structure": "a calculated one, made by putting other elements into a structure from the Materials Project or the Crystallography Open Database and relaxing it with the learned potential PET-OMat"}, "values": {"mean_charges_e": {"La": 2.05, "Sb": 1.0, "O": -1.34, "Se": -0.86}, "charges_of_unlike_sites_e": {"Se1": -0.72, "Se2": -1.0}, "mean_basin_volumes_Å3": {"La": 19.6, "Sb": 23.6, "O": 12.9, "Se": 31.8}}, "ground_state": {"method": "r²SCAN+rVV10", "program": "our DFT code", "energy_above_hull_meV_per_atom": 0, "magnetic_order": "none"}, "notes_on_the_results": {"notes": ["The remaining notes are on the crystal's structure and ground state.", "The ground state's bands, in r²SCAN+rVV10, touch or overlap only slightly, and that functional can close a real gap."]}, "run_times": {"this_property": ["Our DFT code, r²SCAN+rVV10 single point with Bader charges (10 atoms, 243 k-points): 22 s on 4 vCPUs (AMD EPYC)."]}}